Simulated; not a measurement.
{"what": "Modifying a surface, as before an etch: added Cl, on bare NiAl(110)", "coverage": "1 Cl atom in the cell, which is 1.1 per nm², or 1/8 for each (1×1) cell of the unreconstructed face", "series": "The coverage changes, through 1, 4, 8, 12 and 16 in the cell.", "method": "Plane-wave PAW DFT in our DFT code, with a smooth cutoff centred on 570 eV, a Γ-centred 3×3 mesh, a dipole correction, and Gaussian smearing of 0.2 eV, extrapolated to zero. Slabs and gases were relaxed in r²SCAN+rVV10. RPBE and rev-vdW-DF2 are single points on the r²SCAN+rVV10 structures and lattice, and of those only rev-vdW-DF2 has dispersion. The cell keeps the untreated lattice, so a modified layer can be strained. Energies have no zero-point, thermal or spin–orbit terms, and none is a barrier. Each slab's energy had a search for lower electronic states, spin-polarised ones included. Each gas is the lowest of a few shapes, in each functional's own lowest spin, which needn't be the measured ground state.", "starting_surface": "Al₃₂Ni₃₂, over 92.4 Å². The slab was cut from the bulk crystal, with 4 atomic layers. The lowest 2 are held at the bulk's places.", "search": "Basin hopping with short anneals, on the learned potentials PET-MAD-XS and PET-MAD-S (1.6), which have no spin, tried 5,472 structures, with the added atoms on the surface, in its bonds and beneath it. The lowest structures with other added elements were also tried here, first on a learned potential. The surface's own atoms could move, but none was added or lost. A structure didn't count if a molecule had come off, if two like added atoms had bonded, if one lay among the held atoms, or if it stood over 6 Å above the starting top. DFT calculated 2 of them and relaxed 1, with PET-MAD-S choosing the optimiser's steps. DFT ranked them without spin, apart from the few that had a search for lower states, and then tried 1 of the others again with spin. The lowest in this cell needn't be the real surface's form, nor one that it can reach.", "known_errors": "This kind's check against measurements passed for structures, and missed for energies and levels. In r²SCAN+rVV10, 25 bond lengths of adatoms on metals, Si and Ge were off by a mean 1.3% (0.03 Å), and the commonest site was right in all 30 layers, though for I on Ni(100) the lowest structure was a rebuilt one, and not the measured overlayer. It overbound H, O, Cl and I on metals by a mean 12% of the bond to the free atom (0.41 eV in 14 cases, against a mark of 8%), and by 28% in the four with a halogen. On those 14, rev-vdW-DF2 erred by 12% and RPBE by 5%. They take the lowest calculated coverage, which can be below the measured one. In r²SCAN+rVV10, eight changes of a work function, ionisation energy or electron affinity were off by a mean 38% (0.51 eV, against a mark of 25%), and 11 of 12 measured signs were right. The largest error was 87% (2.6 eV), for O on diamond, where the search found a rebuilt layer that the real surface needn't have. Against nine measured enthalpies of reactions among main-group gases, the bare electronic energies were off by a mean 2% (0.16 eV) in r²SCAN+rVV10, 8% in RPBE, 5% in rev-vdW-DF2 and 2% in HSE06. Against four of tungsten's fluorides, which also lack spin–orbit coupling, r²SCAN+rVV10 overbound by a mean 7% (0.9 eV). Removal energies haven't been checked against measurements, and aren't etch rates. They can jump by several eV between coverages, with how well the hole heals. Of about 1,600 whose remaining atoms another calculation also reached, a fifth were over 10% lower with the rest in its lowest known form. RPBE's removal energies can be far below the others'. In one test each on Si, TiN and HfO₂, relaxing the slabs in RPBE at its own volume raised them by 1, 5 and 19% (up to 0.65 eV), which closed under a fifth of that difference. A second search, twice as hard and from another seed, ended over 0.05 eV a cell above or below the first in 3 of 78 plain overlayers, and in 33 of 76 rebuilt layers. Those 33 differed by a median 3% of the mean reaction energy (0.04 eV), and four by over 10%. On the same structures and one k-point, VASP differed from our DFT code by a mean 0.7% in both 173 reaction energies (0.01 eV) and 100 removal energies (0.03 eV).", "lowest_structure_in_r²SCAN+rVV10": "The added atoms lie on the surface, and break none of its back bonds.", "reaction_energies_eV (negative is downhill)": [{"reaction": "1/2 Cl₂(g) → Cl(surface)", "mean_from_the_starting_surface": {"r²SCAN+rVV10": -2.1, "RPBE": -1.4, "rev-vdW-DF2": -1.85}, "methods_on_its_sign": "they agree"}, {"reaction": "Cl(g) → Cl(surface)", "mean_from_the_starting_surface": {"r²SCAN+rVV10": -3.41, "RPBE": -2.7, "rev-vdW-DF2": -3.26}, "methods_on_its_sign": "they agree"}, {"reaction": "HCl(g) → Cl(surface) + 1/2 H₂(g)", "mean_from_the_starting_surface": {"r²SCAN+rVV10": -1.14, "RPBE": -0.5, "rev-vdW-DF2": -0.99}, "methods_on_its_sign": "they agree"}], "taking_off_an_atom": {"about": "The energy to take one atom of the surface into the gas, alone or with ligands from within 5 Å. PET-MAD-S ranked up to 12 unlike atoms that have enough within that reach, mostly with only their own and the nearest others, and DFT relaxed what the easiest of those left behind. That had no further search, so each value is an upper bound on its reaction's energy in this cell. A lone atom was taken from a modified site. Bonds and moves are net changes, since a like atom can drop into the hole. Only these products were tried.", "from_this_surface": [{"leaves_as": "Ni(g)", "its_unpaired_electrons_in_r²SCAN+rVV10": 2, "energy_eV": {"r²SCAN+rVV10": 5.46, "RPBE": 4.77, "rev-vdW-DF2": 5.5}, "methods_on_the_sign": "they agree", "bonds_cut": {"Al–Ni": 6, "Ni–Cl": 1}, "atoms_tried": 1, "largest_move_of_the_rest_Å": 0.17}], "from_the_starting_surface": [{"leaves_as": "Ni(g)", "its_unpaired_electrons_in_r²SCAN+rVV10": 2, "energy_eV": {"r²SCAN+rVV10": 5.87, "RPBE": 5.21, "rev-vdW-DF2": 5.91}, "methods_on_the_sign": "they agree", "bonds_cut": {"Al–Ni": 6}, "atoms_tried": 1, "largest_move_of_the_rest_Å": 0.11}]}, "the_modified_layer": {"about": "All in r²SCAN+rVV10, as means over each group. For the surface's own atoms, two numbers are the values before and after the modification. Bonds are judged by distance. A back bond joins two of the starting surface's atoms, other than H and terminal groups, and counts as broken once it's 25% longer or another atom has gone into it. ICOHP (more negative for a stronger covalent bond, and not a bond energy) and the bond order ICOBI come from our DFT code's own, still provisional projection, and compare only between bonds of the same elements. Bader's charges are left out where their basins are in doubt. Löwdin's depend on the projection, and show only trends.", "added_atoms": [{"atoms": "1 Cl, bonded to 1 Al and 2 Ni", "height_over_those_Å": 1.82, "Bader_charge_e": -0.73, "Löwdin_charge_e": -0.21, "Cl–Ni": {"length_Å": 2.442, "ICOHP_eV": -0.9, "ICOBI": 0.14}, "Cl–Al": {"length_Å": 2.317, "ICOHP_eV": -4.59, "ICOBI": 0.54}}], "lowest_and_highest_added_atom_over_the_starting_top_Å": [1.72, 1.72], "mean_distance_to_the_nearest_like_added_atom_Å": {"Cl": 9.9}, "the_surface's_atoms": [{"atoms": "1 Al, bonded to 1 Cl of the added atoms", "rise_Å": 0.0, "Bader_charge_e": [1.51, 1.81], "change_of_Löwdin_charge_e": 0.17, "back_bonds_an_atom": {"before": 6.0, "kept": 6.0}, "kept_back_bonds": {"to": "Ni", "length_Å": [2.508, 2.513], "ICOHP_eV": [-1.42, -1.26], "ICOBI": [0.242, 0.205]}}, {"atoms": "2 Ni, bonded to 1 Cl of the added atoms", "rise_Å": 0.04, "Bader_charge_e": [-1.81, -1.42], "change_of_Löwdin_charge_e": 0.02, "back_bonds_an_atom": {"before": 6.0, "kept": 6.0}, "kept_back_bonds": {"to": "Al", "length_Å": [2.448, 2.488], "ICOHP_eV": [-1.56, -1.41], "ICOBI": [0.263, 0.236]}}], "broken_back_bonds_in_the_cell": 0}, "levels_eV": {"work_function_before_and_after": {"r²SCAN+rVV10": [4.87, 4.82], "RPBE": [4.62, 4.58], "rev-vdW-DF2": [4.89, 4.86]}, "its_change": {"r²SCAN+rVV10": -0.06, "RPBE": -0.04, "rev-vdW-DF2": -0.03}}, "other_structures": {"others_that_r²SCAN+rVV10_relaxed_to_within_0.01_to_0.2_eV_a_cell": 0}, "structure": {"about": "Relaxed in r²SCAN+rVV10, in Cartesian Å, and without its 32 deepest atoms.", "cell": [[11.43, 0.0, 0.0], [-5.715, 8.082, 0.0], [0.0, 0.0, 26.0]], "added": ["Cl -4.29 7.48 9.85"], "others": ["Al 7.14 2.02 8.14", "Al 1.43 6.05 8.13", "Al 9.99 2.01 8.13", "Al 4.30 2.01 8.13", "Al 7.14 5.93 8.13", "Al 4.25 6.04 8.10", "Al -1.39 6.04 8.10", "Al 1.43 2.10 8.06", "Ni 2.87 0.02 7.98", "Ni -0.01 0.02 7.98", "Ni 2.84 8.07 7.95", "Ni 0.02 8.07 7.95", "Ni 2.86 4.04 7.93", "Ni -0.01 4.04 7.93", "Ni 5.69 4.02 7.92", "Ni -2.83 4.02 7.92", "Al -1.43 8.07 6.05", "Al 4.29 8.07 6.05", "Ni 5.73 6.06 6.05", "Ni -2.87 6.06 6.05", "Al -4.29 8.07 6.04", "Al 1.43 8.08 6.04", "Al 7.14 4.02 6.03", "Al 1.43 4.04 6.03", "Ni 2.86 2.00 6.02", "Ni 0.00 2.00 6.02", "Al 4.28 4.03 6.02", "Al -1.42 4.03 6.02", "Ni 8.58 2.02 6.01", "Ni 5.71 2.02 6.01", "Ni 2.85 6.06 6.00", "Ni 0.01 6.06 6.00"]}, "run_times": ["r²SCAN+rVV10 relaxation of the starting surface in our DFT code, with other functionals' single points (64 atoms): 1,199 s on 16 vCPUs (AMD EPYC).", "r²SCAN+rVV10 relaxations of a gas in our DFT code, with other functionals' single points, 5 runs (1 to 2 atoms): 29 to 468 s each on 8 vCPUs (AMD EPYC).", "relaxations with the treatment undone, on the learned potential PET-MAD-S (1.6): 23 s on 32 vCPUs (AMD EPYC 9755).", "r²SCAN+rVV10 relaxations of the surfaces that products leave behind, in our DFT code, with other functionals' single points, 2 runs (63 to 64 atoms): 470 to 813 s each on 32 vCPUs (AMD EPYC, Intel Xeon).", "basin hopping on the learned potentials PET-MAD-XS and PET-MAD-S (1.6), 2 runs (65 atoms): 603 to 757 s each on 16 vCPUs (AMD EPYC).", "r²SCAN+rVV10 relaxations of a coverage's candidates in our DFT code, with other functionals' single points, 2 runs (65 atoms): 644 to 1,187 s each on 32 vCPUs (Intel Xeon).", "relaxations with a learned potential, and not DFT (65 atoms): 1 s on one shared H100."]}